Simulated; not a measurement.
{"formula": "Ca3IrO6", "space_group": "R-3", "property": "magnetic ground state among collinear orders", "method": {"name": "r²SCAN", "program": "dft", "known_error": "On insulators without a U in our tests, it told rightly whether a magnet has a net moment or is an antiferromagnet in 124 of 135, missed measured ordered moments by 0.4 μB on average, and gave an order to 9 of 22 that really have none."}, "notes": ["The moments are spins alone, and a site's is that within a sphere whose radius is about 0.4 of its atom's shortest bond. That holds only a third to three quarters of a 4d or 5d ion's spin.", "A label such as Ir1 counts that element's sites, in the structure's order.", "The values with spin–orbit coupling rest on a further run, with no atom moved and the spins started along c. All the others leave it out.", "With spin–orbit coupling a gap in r²SCAN is usually too narrow, so it needn't be nearer the real one than the gap without.", "The magnetic orders were compared without spin–orbit coupling, which is strong on Ir, and can change which is lowest."], "caution": "Some of these results are doubtful; see the notes after them.", "structure": {"cell": {"a": 9.362, "c": 10.914}, "sites": [["Ca", "18f", 0.042, 0.2697, 0.204], ["Ir", "3a", 0, 0, 0], ["Ir", "3b", 0, 0, 0.5], ["O", "18f", 0.027, 0.1786, 0.8956], ["O", "18f", 0.027, 0.1861, 0.4035]], "relaxed_in": "r²SCAN", "starting_structure": "a calculated one from the Open Quantum Materials Database"}, "values": {"magnetic_order": "ferrimagnetic", "kind_of_order_is_decided_in_this_method": true, "net_moment_μB_per_formula_unit": 0.0, "site_moments_μB": {"Ir1": 1.18, "Ir2": -1.21, "O1": 0.17, "O2": -0.16}, "with_spin_orbit": {"sizes_of_spin_moments_μB": {"Ir": 1.13, "O": 0.16}}, "without_it_on_the_same_k_points": {"sizes_of_spin_moments_μB": {"Ir": 1.2, "O": 0.17}}, "list_of_orders": [{"order": "the ground state's order (spins opposed in all of the Ir1–Ir2 pairs at 5.46 Å, all at 5.70 Å and none of the Ir2–Ir2 pairs at 6.52 Å)", "energy_meV_per_magnetic_atom": -23}, {"order": "spins opposed in none of the Ir1–Ir2 pairs at 5.46 Å, 2/3 at 5.70 Å and 2/3 of the Ir2–Ir2 pairs at 6.52 Å", "energy_meV_per_magnetic_atom": -17.8}, {"order": "spins opposed in half of the Ir1–Ir2 pairs at 5.46 Å, half at 5.70 Å and all of the Ir2–Ir2 pairs at 6.52 Å", "energy_meV_per_magnetic_atom": -17.8}, {"order": "parallel spins", "energy_meV_per_magnetic_atom": 0}]}, "ground_state": {"method": "r²SCAN", "program": "dft", "energy_above_hull_meV_per_atom": 0}, "notes_on_the_results": {"notes": ["By their coarse meshes of k-points, the list's energies can be several meV off.", "Its opposed Ir moments are equal, as in an antiferromagnet, and it counts as ferrimagnetic only because no symmetry relates their sites. Spins are opposed in all of the Ir1–Ir2 pairs at 5.46 Å and in all at 5.70 Å.", "This is the lowest state found from eight collinear starts. The list's distances and energies, per Ir, are from rougher runs with fewer k-points, on the structure relaxed from parallel spins. With the full k-points, and relaxed only where that promised a gain, this state lies 23 meV per Ir below parallel spins. The list leaves out further states, from −14.6 up.", "Without a U, the gap in r²SCAN of a compound with moments on an open d shell can be several times too narrow."]}}